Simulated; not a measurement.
{"formula": "GeSi15", "space_group": "P-1", "property": "Bader charges", "method": {"name": "r²SCAN, with Bader's analysis of the density", "program": "our DFT code", "known_error": "In our tests on over 100 crystals, our DFT code's and VASP's mean charges of an element differed by 0.01 e in the median, and by about 0.3 e at most, in perchlorates, where our DFT code's match a calculation with all the electrons."}, "notes": ["Sites are numbered by element in the order of the structure's list, and are given only where an element's atoms differ by 0.05 e or more.", "A Bader charge is not an oxidation state: in a salt it's usually smaller, and in an alloy it also counts how the atoms share the space.", "Our own script averages the atoms' charges, and gives any maximum of the density on a bond between two like atoms of a non-metal or metalloid to those atoms."], "structure": {"cell": {"a": 8.628, "b": 9.451, "c": 9.451, "alpha": 70.53, "beta": 68.59, "gamma": 68.58}, "sites": [["Ge", "2i", 0.1288, 0.4033, 0.0324], ["Si", "2i", 0.1255, 0.1518, 0.0313], ["Si", "2i", 0.1255, 0.4058, 0.2857], ["Si", "2i", 0.1242, 0.657, 0.2814], ["Si", "2i", 0.1247, 0.9062, 0.5314], ["Si", "2i", 0.1262, 0.1561, 0.7804], ["Si", "2i", 0.1254, 0.6566, 0.5306], ["Si", "2i", 0.1254, 0.9069, 0.7806], ["Si", "2i", 0.3741, 0.7181, 0.094], ["Si", "2i", 0.3739, 0.9688, 0.3436], ["Si", "2i", 0.3753, 0.4688, 0.5934], ["Si", "2i", 0.3755, 0.7197, 0.8431], ["Si", "2i", 0.3754, 0.2176, 0.3454], ["Si", "2i", 0.3764, 0.2183, 0.5944], ["Si", "2i", 0.3756, 0.9673, 0.0938], ["Si", "2i", 0.3791, 0.47, 0.841]], "relaxed_in": "r²SCAN", "starting_structure": "a calculated one from the Open Quantum Materials Database"}, "values": {"mean_charges_e": {"Ge": -0.3, "Si": 0.02}, "charges_of_unlike_sites_e": {"Si1": 0.09, "Si2": 0.09, "Si3": 0.0, "Si4": 0.0, "Si5": 0.01, "Si6": 0.0, "Si7": 0.0, "Si8": 0.0, "Si9": 0.0, "Si10": 0.0, "Si11": 0.0, "Si12": 0.0, "Si13": 0.0, "Si14": 0.0, "Si15": 0.09}, "mean_basin_volumes_Å3": {"Ge": 22.8, "Si": 20.1}}, "ground_state": {"method": "r²SCAN", "program": "our DFT code", "energy_above_hull_meV_per_atom": 2, "magnetic_order": "none"}, "notes_on_the_results": {"notes": ["The remaining notes are on the crystal's structure and ground state.", "At its size, the gap in r²SCAN is typically 20 to 40% too narrow, by our tests, and can be under half the real one."]}, "run_times": {"this_property": ["Our DFT code, r²SCAN single point with Bader charges (32 atoms, 80 k-points): 19 s on 16 vCPUs (AMD EPYC)."]}}